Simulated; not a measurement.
{"formula": "Ca4Pd", "space_group": "Ibam", "property": "Bader charges", "method": {"name": "r²SCAN, with Bader's analysis of an all-electron density by linearised augmented plane waves (LAPW), on the structure that was relaxed by PAW", "program": "The DFT code, after a first analysis in the DFT code", "known_error": "LAPW is used since a first analysis by PAW showed a very flat density between the atoms. There a small change of the density can create, remove or multiply the electrons outside the atoms, and the DFT code warns that even a small error or strain can change an atom's charge by over 1 e. We give no figure for LAPW's own error, and these values are for one functional, one volume and one k-mesh, and for its default basis. A larger basis can still change or remove a faint maximum."}, "notes": ["Sites are numbered by element in the order of the structure's list, and are given only where an element's atoms differ by 0.05 e or more.", "A Bader charge is not an oxidation state: in a salt it's usually smaller, and in an alloy it also counts how the atoms share the space.", "Our own script averages the atoms' charges, and gives any maximum of the density on a bond between two like atoms of a non-metal or metalloid to those atoms.", "Electrons between the atoms, as in an electride, count as an atom's unless the density has a maximum there."], "values": {"mean_charges_e": {"Ca": 0.73, "Pd": -2.92}, "charges_of_unlike_sites_e": {"Ca1": 0.86, "Ca2": 0.6}, "mean_basin_volumes_Å3": {"Ca": 29.3, "Pd": 56.4}}, "structure": {"cell": {"a": 7.302, "b": 14.609, "c": 6.507}, "sites": [["Ca", "8j", 0.15, 0.1664, 0], ["Ca", "8j", 0.1907, 0.4249, 0], ["Pd", "4a", 0, 0, 0.25]], "relaxed_in": "r²SCAN", "starting_structure": "a calculated one from the Alexandria database"}, "ground_state": {"method": "r²SCAN", "program": "dft", "energy_above_hull_meV_per_atom": 47, "magnetic_order": null}, "notes_on_the_results": {"notes": ["LAPW finds no maxima of the density that belong to no atom, but a small change of the density could create some.", "A run by PAW on the same build, with a cutoff of 700 eV, has no electrons outside the atoms, and the same charges within 0.01 e."]}, "run_times": {"this_property": ["r²SCAN single point with Bader charges (10 atoms, 256 k-points): 40 s on 4 vCPUs (Intel Xeon).", "r²SCAN all-electron LAPW single point with Bader charges (10 atoms, 256 k-points): 8.5 min on 4 vCPUs (Intel Xeon).", "r²SCAN single point with Bader charges (10 atoms, 256 k-points, 700 eV cutoff): 56 s on 4 vCPUs (Intel Xeon).", "Together these used 40 vCPU-minutes."]}}